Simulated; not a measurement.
{"formula": "Rb4Tc6S13", "space_group": "C2/c", "property": "band gap", "method": {"name": "HSE06, without phonons or spin–orbit coupling, but for the values that name the coupling", "program": "dft", "known_error": "In our tests on 150 semiconductors to which it gave 1 to 4 eV, HSE06 missed the measured gap by 0.3 eV on average, and was up to about 1 eV too narrow in ionic ones."}, "notes": ["Coordinates of k are in the reciprocal axes of the conventional cell."], "values": {"band_gap_eV": 1.7, "gap_type": "direct", "valence_top_at": "Γ", "conduction_bottom_at": "Γ", "least_direct_gap_eV": 1.7, "band_gap_with_spin_orbit_eV": 1.69}, "structure": {"cell": {"a": 9.772, "b": 16.83, "c": 14.064, "beta": 99.21}, "sites": [["Rb", "8f", 0.2314, 0.0301, 0.3395], ["Rb", "8f", 0.2354, 0.359, 0.3815], ["Tc", "8f", 0.1229, 0.2217, 0.0753], ["Tc", "8f", 0.1366, 0.2112, 0.8924], ["Tc", "8f", 0.1682, 0.348, 0.9805], ["S", "4e", 0, 0.8545, 0.25], ["S", "8f", 0.0489, 0.1906, 0.3218], ["S", "8f", 0.0492, 0.28, 0.5473], ["S", "8f", 0.064, 0.484, 0.9493], ["S", "8f", 0.1003, 0.0981, 0.9899], ["S", "8f", 0.1567, 0.3488, 0.1483], ["S", "8f", 0.1871, 0.3314, 0.8147]], "relaxed_in": "r²SCAN", "starting_structure": "a calculated one from the Materials Project"}, "ground_state": {"method": "r²SCAN", "program": "dft", "energy_above_hull_meV_per_atom": 0, "band_gap_eV": 1.17, "magnetic_order": "none"}, "notes_on_the_results": {"notes": ["The conduction bands are as low at the zone-boundary point k = (0, 1, 0), to within 0.01 eV.", "The gap with spin–orbit coupling is HSE06's, less the 0.01 eV that the coupling takes from the gap in r²SCAN on this structure."]}, "run_times": {"this_property": ["HSE06 single point with band energies (46 atoms, 3 k-points, bands at 5 k-points): 50 s on 32 vCPUs (AMD EPYC).", "r²SCAN+SOC single point with band energies (46 atoms, 12 k-points, with a search for the band edges over many further k-points): 59 s on 16 vCPUs (AMD EPYC).", "Together these used 42 vCPU-minutes.", "Of these, the runs added for a study of the band edges with spin–orbit coupling (methods run: r²SCAN+SOC) used 16 vCPU-minutes.", "A calculation may also rest on runs that weren't added for it."]}}